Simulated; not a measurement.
{"series": "Mg on Cd's site in different crystals", "what_changes": "the host, in order of its band gap", "about": "These values are gathered from the members' own records, and the series may have further members that aren't given here. A pair of members is compared in the methods that have both. The methods disagree on it if two put it in opposite orders, each by more than any stated margin, and it's otherwise too close to tell if one is within that margin. Signs are counted likewise. A percentage is null where the mean size is within the margin. Agreement between methods doesn't show that they're right.", "quantities": [{"quantity": "the donor level, at which it stops being positive, in eV below the conduction-band bottom", "methods_and_checks": ["Each member is one guest atom in a supercell at one k-point, corrected for the cell's size, and usually by a larger cell in r²SCAN, which in narrow gaps has four. With VASP its structures were searched for in PBEsol and relaxed in r²SCAN, with rVV10 where that is named. The hybrids HSE06 and DD-RSH-CAM, in our DFT code, start mainly from those and from each other's, and r²SCAN's levels are set against HSE06's band edges, so the three aren't independent. Spin–orbit coupling is left out. Where an element has several sites, members may be on different ones. A value that isn't settled is left out, and the members' own records have further doubts. On 104 measured levels r²SCAN was 14% of the gap off on average, which passed our mark. It missed on 3d metals on a site and in Ge. On 105 measured levels HSE06 was 13% of the gap off on average, which passed our mark. It missed on 3d metals on a site, on interstitials and in Ge. On 98 measured levels DD-RSH-CAM was 16% of the gap off on average, which passed our mark. It missed on 3d metals on a site, on interstitials, in Ge, on single acceptors, on interstitial hydrogen and on 3d metals. The tests of the method as it's run here weren't blind: the calculation, and our rules for which values count, were refined after results on those cases had been seen, though nothing was fitted to them. In earlier blind tests against measurement, all three passed our mark on hydrogen and missed it on single donors, and r²SCAN passed it on 3d metals and missed it on single acceptors. A level in the gap is never negative, so the tally of signs says nothing here."], "members": [{"member": "CdSe (P6_3mc)", "note": "None was found in each method."}, {"member": "CdTe (F-43m)", "note": "None was found in each method."}, {"member": "CdS (F-43m)", "note": "It is (+2/0) in DD-RSH-CAM. None was found in r²SCAN and HSE06.", "DD-RSH-CAM": 2.56}, {"member": "CdS (P6_3mc)", "note": "It is (+2/0) in DD-RSH-CAM. None was found in r²SCAN+rVV10 and HSE06.", "DD-RSH-CAM": 2.71}]}, {"quantity": "formation energy from the elements at 0 K, with the Fermi level in mid-gap, in eV", "methods_and_checks": ["The guest comes from its element at 0 K, and any atom that it replaces returns to its own, so no compound limits their chemical potentials. The Fermi level is in the middle of HSE06's gap, and each method has its own lowest charge there. The elements have r²SCAN's structures and magnetic orders in each method, but for weak moments and moves worth under 0.05 eV, and any change that r²SCAN found in a larger supercell is added in each. Unless it's noted otherwise, the r²SCAN and rev-vdW-DF2 values are VASP's, shifted by our DFT code's difference from it on single points in r²SCAN. The HSE06 value comes from the same code and supercells as its levels, with no dispersion forces. The rev-vdW-DF2 value comes from single points in VASP on r²SCAN's structures and spins, at each charge within 0.5 eV of the lowest in r²SCAN. HSE06's and rev-vdW-DF2's formation energies haven't been checked against measurements."], "members": [{"member": "CdSe (P6_3mc)", "r²SCAN+rVV10": -1.43, "HSE06": -1.33, "rev-vdW-DF2": -1.43}, {"member": "CdTe (F-43m)", "r²SCAN+rVV10": -1.0, "HSE06": -0.9, "rev-vdW-DF2": -0.98}, {"member": "CdS (F-43m)", "r²SCAN": -1.66, "HSE06": -1.58, "rev-vdW-DF2": -1.7}, {"member": "CdS (P6_3mc)", "r²SCAN+rVV10": -1.71, "HSE06": -1.62, "rev-vdW-DF2": -1.74}], "agreement": {"margin": 0.1, "all methods": {"on_each_member's_sign": {"agree": 4, "disagree": 0}, "on_each_pair's_order": {"agree": 5, "disagree": 0, "too_close_to_tell": 1}}, "rev-vdW-DF2 against HSE06": {"on_each_member's_sign": {"agree": 4, "disagree": 0}, "on_each_pair's_order": {"agree": 5, "disagree": 0, "too_close_to_tell": 1}, "mean_difference": -0.105, "mean_absolute_difference_as_percent_of_the_mean_size": 7.7, "mean_absolute_difference_in_changes_between_members_as_percent_of_their_mean_size": 5.8}, "r²SCAN+rVV10 against HSE06": {"on_each_member's_sign": {"agree": 3, "disagree": 0}, "on_each_pair's_order": {"agree": 3, "disagree": 0}, "mean_difference": -0.0967, "mean_absolute_difference_as_percent_of_the_mean_size": 7.5, "mean_absolute_difference_in_changes_between_members_as_percent_of_their_mean_size": 1.4}}}]}